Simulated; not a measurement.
{"series": "CH2CH(CH2)O* → CH2CH(CH)O* + H*, on the clean faces of conductors", "what_changes": "the face", "about": "These values are gathered from the members' own records, and the series may have further members that aren't given here. A pair of members is compared in the methods that have both. The methods disagree on it if two put it in opposite orders, each by more than any stated margin, and it's otherwise too close to tell if one is within that margin. Signs are counted likewise. A percentage is null where the mean size is within the margin. Agreement between methods doesn't show that they're right.", "quantities": [{"quantity": "the reaction's energy, in eV", "methods_and_checks": ["Plane-wave PAW DFT. rev-vdW-DF2 made the structures and vibrations, from starts that learned potentials proposed, and r²SCAN+rVV10, optB88-vdW and RPBE are single points on those structures. optB88-vdW is close kin to rev-vdW-DF2, so their agreement shows little, and RPBE has no dispersion, so it binds large fragments too weakly. A star marks what is adsorbed. Each fragment is alone in its cell on a clean face, where a film that grows is crowded and rough. Energies are electronic, with no zero-point energy unless they say so. Against 9 binding energies of H, O and small molecules on Ru, Rh and Ir, derived from measurements, the mean absolute error was 0.33 eV (29% of the mean size) in rev-vdW-DF2, 0.49 (43%) in r²SCAN+rVV10, 0.33 (29%) in optB88-vdW and 0.29 (25%) in RPBE. In rev-vdW-DF2, all of them were too strong. RPBE's error is mostly that of NH₃ and two alkanes, which it binds too weakly or not at all. In rev-vdW-DF2, 7 differences between them of over 0.2 eV (0.61 on average) were 25% off, and 100% had the right sign. So rev-vdW-DF2 missed our pass mark (0.2 eV and 25%, with differences under 50% off and 85% right in sign). Trends between faces are barely tested. No measured case had a halogen, a precursor or a large ligand, or was on Mo or a compound."], "members": [{"member": "Ir(100)", "rev-vdW-DF2": -0.06, "r²SCAN+rVV10": -0.17, "optB88-vdW": 0.01, "RPBE": 0.01}, {"member": "Ir(111)", "rev-vdW-DF2": 0.49, "r²SCAN+rVV10": 0.43, "optB88-vdW": 0.52, "RPBE": 0.51}, {"member": "Ir(211)", "rev-vdW-DF2": -0.42, "r²SCAN+rVV10": -0.69, "optB88-vdW": -0.26, "RPBE": 0.09}, {"member": "Mo(111)", "rev-vdW-DF2": -0.18, "r²SCAN+rVV10": -0.32, "optB88-vdW": -0.1, "RPBE": 0.09}, {"member": "Mo(321)", "rev-vdW-DF2": -0.21, "r²SCAN+rVV10": -0.22, "optB88-vdW": -0.17, "RPBE": 0.14}, {"member": "Pt(111)", "rev-vdW-DF2": 0.55, "r²SCAN+rVV10": 0.45, "optB88-vdW": 0.66, "RPBE": 0.68}, {"member": "Rh(100)", "rev-vdW-DF2": 0.12, "r²SCAN+rVV10": 0.04, "optB88-vdW": 0.18, "RPBE": 0.2}, {"member": "Rh(211)", "rev-vdW-DF2": -0.4, "r²SCAN+rVV10": -0.56, "optB88-vdW": -0.31, "RPBE": -0.01}], "agreement": {"margin": 0.05, "all methods but RPBE": {"on_each_member's_sign": {"agree": 6, "disagree": 0, "too_close_to_tell": 2}, "on_each_pair's_order": {"agree": 24, "disagree": 1, "too_close_to_tell": 3}}, "all methods": {"on_each_member's_sign": {"agree": 2, "disagree": 3, "too_close_to_tell": 3}, "on_each_pair's_order": {"agree": 19, "disagree": 5, "too_close_to_tell": 4}}, "r²SCAN+rVV10 against rev-vdW-DF2": {"on_each_member's_sign": {"agree": 7, "disagree": 0, "too_close_to_tell": 1}, "on_each_pair's_order": {"agree": 24, "disagree": 0, "too_close_to_tell": 4}, "mean_difference": -0.116, "mean_absolute_difference_as_percent_of_the_mean_size": 38.3, "mean_absolute_difference_in_changes_between_members_as_percent_of_their_mean_size": 20.3}, "optB88-vdW against rev-vdW-DF2": {"on_each_member's_sign": {"agree": 7, "disagree": 0, "too_close_to_tell": 1}, "on_each_pair's_order": {"agree": 26, "disagree": 0, "too_close_to_tell": 2}, "mean_difference": 0.08, "mean_absolute_difference_as_percent_of_the_mean_size": 26.3, "mean_absolute_difference_in_changes_between_members_as_percent_of_their_mean_size": 11.0}, "RPBE against rev-vdW-DF2": {"on_each_member's_sign": {"agree": 3, "disagree": 3, "too_close_to_tell": 2}, "on_each_pair's_order": {"agree": 20, "disagree": 3, "too_close_to_tell": 5}, "mean_difference": 0.228, "mean_absolute_difference_as_percent_of_the_mean_size": 74.9, "mean_absolute_difference_in_changes_between_members_as_percent_of_their_mean_size": 48.4}}}, {"quantity": "the barrier, as the rise from the reactants to the highest of them, the top and the products, in eV", "methods_and_checks": ["Plane-wave PAW DFT. rev-vdW-DF2 made the structures and vibrations, from starts that learned potentials proposed, and r²SCAN+rVV10, optB88-vdW and RPBE are single points on those structures. optB88-vdW is close kin to rev-vdW-DF2, so their agreement shows little, and RPBE has no dispersion, so it binds large fragments too weakly. A star marks what is adsorbed. Each fragment is alone in its cell on a clean face, where a film that grows is crowded and rough. Energies are electronic, with no zero-point energy unless they say so. Against 15 barriers of small molecules on Ru, Rh, Ir and NiAl, derived from measurements (three are those of functionals that match molecular beams, one of them RPBE), the mean absolute error was 0.41 eV (46% of the mean size) in rev-vdW-DF2, 0.50 (55%) in r²SCAN+rVV10, 0.35 (39%) in optB88-vdW and 0.16 (18%) in RPBE. On average rev-vdW-DF2 put the 7 from the gas 0.56 eV (77%) too low, the 5 splittings on the surface 0.29 eV (31%) too low and the 3 recombinations 0.28 eV (22%) too high. In rev-vdW-DF2, 29 differences between them of over 0.2 eV (0.87 on average) were 58% off, and 86% had the right sign. So rev-vdW-DF2 missed our pass mark (0.2 eV and 25%, with differences under 50% off and 85% right in sign). RPBE met it. Trends between faces are barely tested. No measured case had a halogen, a precursor or a large ligand, or was on Mo or a silicide."], "members": [{"member": "Ir(100)", "rev-vdW-DF2": 0.62, "r²SCAN+rVV10": 0.64, "optB88-vdW": 0.69, "RPBE": 0.6}, {"member": "Ir(111)", "rev-vdW-DF2": 0.83, "r²SCAN+rVV10": 0.8, "optB88-vdW": 0.91, "RPBE": 0.91}, {"member": "Ir(211)", "rev-vdW-DF2": 0.78, "r²SCAN+rVV10": 0.61, "optB88-vdW": 0.95, "RPBE": 1.19}, {"member": "Mo(111)", "rev-vdW-DF2": 0.7, "r²SCAN+rVV10": 0.68, "optB88-vdW": 0.88, "RPBE": 1.02}, {"member": "Mo(321)", "rev-vdW-DF2": 0.84, "r²SCAN+rVV10": 0.98, "optB88-vdW": 0.95, "RPBE": 1.18}, {"member": "Pt(111)", "rev-vdW-DF2": 1.06, "r²SCAN+rVV10": 1.0, "optB88-vdW": 1.16, "RPBE": 1.18}, {"member": "Rh(100)", "rev-vdW-DF2": 0.67, "r²SCAN+rVV10": 0.64, "optB88-vdW": 0.75, "RPBE": 0.74}, {"member": "Rh(211)", "rev-vdW-DF2": 0.31, "r²SCAN+rVV10": 0.2, "optB88-vdW": 0.4, "RPBE": 0.69}], "agreement": {"margin": 0.05, "all methods but RPBE": {"on_each_member's_sign": {"agree": 8, "disagree": 0}, "on_each_pair's_order": {"agree": 17, "disagree": 1, "too_close_to_tell": 10}}, "all methods": {"on_each_member's_sign": {"agree": 8, "disagree": 0}, "on_each_pair's_order": {"agree": 14, "disagree": 4, "too_close_to_tell": 10}}, "r²SCAN+rVV10 against rev-vdW-DF2": {"on_each_member's_sign": {"agree": 8, "disagree": 0}, "on_each_pair's_order": {"agree": 19, "disagree": 1, "too_close_to_tell": 8}, "mean_difference": -0.0325, "mean_absolute_difference_as_percent_of_the_mean_size": 10.0, "mean_absolute_difference_in_changes_between_members_as_percent_of_their_mean_size": 42.5}, "optB88-vdW against rev-vdW-DF2": {"on_each_member's_sign": {"agree": 8, "disagree": 0}, "on_each_pair's_order": {"agree": 22, "disagree": 0, "too_close_to_tell": 6}, "mean_difference": 0.11, "mean_absolute_difference_as_percent_of_the_mean_size": 15.1, "mean_absolute_difference_in_changes_between_members_as_percent_of_their_mean_size": 19.1}, "RPBE against rev-vdW-DF2": {"on_each_member's_sign": {"agree": 8, "disagree": 0}, "on_each_pair's_order": {"agree": 18, "disagree": 2, "too_close_to_tell": 8}, "mean_difference": 0.212, "mean_absolute_difference_as_percent_of_the_mean_size": 29.9, "mean_absolute_difference_in_changes_between_members_as_percent_of_their_mean_size": 80.2}}}]}